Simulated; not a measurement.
{"formula": "C14H14Cl2N4Zn", "space_group": "P2_1", "property": "point defect", "of": {"defect": "Zn vacancy"}, "method": {"name": "r²SCAN+rVV10 supercell at one k-point, searched from several starting structures in PBEsol, corrected for its size, and set against HSE06's band edges", "program": "VASP 6.6.1, with our DFT code for the band edges and the permittivity, and pydefect 0.10.1 for the correction"}, "notes": ["Charges from +2 to −2 were calculated, in a supercell of 140 atoms whose images lie 11.0 Å apart. There, at one mean-value k-point, away from Γ, VASP relaxed 17 defect structures with PBEsol, and then, with r²SCAN+rVV10, the best at each charge that the defect held. A relaxation stops, often at its first step in the second functional, once it is predicted to gain under 4 meV more in the first or 8 meV in the second, and that gain is counted. One that runs out of steps may have up to 50 meV left. The size correction (after Kumagai and Oba) uses a static permittivity of 3.5 to 4.1 by axis.", "Only the nearest neighbours are listed, so longer bonds may be left out.", "The remaining notes are on the crystal's structure and ground state.", "The gap in r²SCAN+rVV10 is typically 20 to 30% too narrow, by our tests."], "caution": "Some of these results are doubtful; see the notes after them.", "values": {"stable_charges": null, "transition_levels": null, "formation_energy_with_fermi_level_at_valence_band_top_eV": null, "formation_energy_with_fermi_level_in_mid_gap_eV": null}, "structure": {"cell": {"a": 7.494, "b": 10.89, "c": 8.915, "beta": 96.53}, "sites": [["Zn", "2a", 0.1918, -0.0004, 0.2996], ["C", "2a", 0.0547, 0.279, 0.7532], ["C", "2a", 0.1445, 0.4775, 0.231], ["C", "2a", 0.1459, 0.5524, 0.9638], ["C", "2a", 0.1966, 0.489, 0.3849], ["C", "2a", 0.1981, 0.2351, 0.8521], ["C", "2a", 0.2101, 0.5586, 0.1296], ["C", "2a", 0.2469, 0.3323, 0.9476], ["C", "2a", 0.2565, 0.9563, 0.6284], ["C", "2a", 0.3122, 0.5824, 0.439], ["C", "2a", 0.3273, 0.6519, 0.1844], ["C", "2a", 0.3567, 0.8917, 0.7437], ["C", "2a", 0.3773, 0.6649, 0.3389], ["C", "2a", 0.4642, 0.814, 0.6701], ["C", "2a", 0.4993, 0.7681, 0.3993], ["N", "2a", 0.0173, 0.3952, 0.7871], ["N", "2a", 0.1361, 0.4266, 0.9069], ["N", "2a", 0.2977, 0.9198, 0.4933], ["N", "2a", 0.4265, 0.8333, 0.521], ["H", "2a", 0.0234, 0.7336, 0.3399], ["H", "2a", 0.0103, 0.5907, 0.9422], ["H", "2a", 0.0536, 0.404, 0.1908], ["H", "2a", 0.1459, 0.4246, 0.4624], ["H", "2a", 0.1576, 0.0275, 0.6334], ["H", "2a", 0.2329, 0.6058, 0.898], ["H", "2a", 0.2588, 0.1453, 0.8568], ["H", "2a", 0.3498, 0.5916, 0.5597], ["H", "2a", 0.353, 0.9025, 0.8636], ["H", "2a", 0.3508, 0.3415, 0.0406], ["H", "2a", 0.3772, 0.7167, 0.1064], ["H", "2a", 0.3694, 0.2335, 0.5529], ["H", "2a", 0.4352, 0.2473, 0.2887], ["H", "2a", 0.4805, 0.3343, 0.689], ["Cl", "2a", 0.0778, 0.1775, 0.3696], ["Cl", "2a", 0.3943, 0.0206, 0.1349]], "relaxed_in": "r²SCAN+rVV10", "starting_structure": "a measured one from the Crystallography Open Database"}, "ground_state": {"method": "r²SCAN+rVV10", "program": "our DFT code", "energy_above_hull_meV_per_atom": 222, "magnetic_order": "none"}, "notes_on_the_results": {"notes": ["The band edges are HSE06's, by our DFT code, 5.3 eV apart. Aligned by the mean electrostatic potential, HSE06's valence-band top lies 0.41 eV below r²SCAN+rVV10's, and its conduction-band bottom 0.42 eV above r²SCAN+rVV10's, whose gap is 4.45 eV with the supercell's settings. Unless it is said below, a deep level stays put while those edges move, so its depth changes by that edge's shift.", "The defect's levels aren't settled, since at a charge of +2 and −1 a run didn't finish or didn't settle.", "The study goes on without counting those runs of the defect, so none of the numbers below is settled. As the Fermi level rises through the gap, the defect's charge goes from 0 to −1, then −2. (0/−1) lies 2.63 eV above the valence-band top and 2.65 eV below the conduction-band bottom. (−1/−2) lies 2.77 eV above the valence-band top and 2.51 eV below the conduction-band bottom.", "At a charge of 0, one Cl atom nearby moves 3.1 Å, into the empty site, and then has 1 N at 1.95 Å and 1 Cl at 2.27 Å. At a charge of −1, with one unpaired electron and 99% of the atoms' spin on two Cl, one Cl atom nearby moves 1.2 Å, and then has 4 H at 2.44 to 2.78 Å and 1 Cl at 2.62 Å. At a charge of −2, its 2 nearest N (at first 2.02 Å away) move by up to 0.3 Å outwards, and its 2 nearest Cl (at first 2.24 Å away) move about 0.45 Å outwards.", "Formation energy, not settled: 4.35 eV with the Fermi level in mid-gap (4.36 eV at the valence-band top and −0.81 eV at the conduction-band bottom), with a chemical potential, counted from the element at 0 K, of −0.66 eV for Zn, in equilibrium with elemental C, solid CH₄ from the Materials Project, solid NH₄Cl from the Materials Project, solid Zn₂(NH₃)₂(NH₂)₃Cl from OQMD and solid Zn(NH₃)₂Cl₂ (structure by analogy). By these energies the crystal can't form from Cl₂, H₂ and N₂ at 1000 K and 1 bar (−1.20 eV for Cl, −0.71 eV for H and −1.03 eV for N), so, of the growths that its competing phases allow, the one that needs the least of those gases is taken, whether or not it is the best. Where the energy is below zero, the defect would form until it had moved the Fermi level. These energies put the crystal 222 meV per atom above its competing phases of other formulas, so it is taken as level with them, which narrows the chemical potentials' range or fixes them.", "At a charge of 0 the defect can capture an electron from the conduction-band bottom, which frees 2.65 eV. Its luminescence isn't settled, since its levels aren't, so these numbers are only for information. The atoms then rearrange, by 15.5 amu^½ Å in mass-weighted distance, and give 2.42 eV to phonons, so the emission peaks at 0.24 eV. Of that relaxation, 0.02 eV is the correction for the cell's size, mostly for the ions' polarisation beyond it. The motion and its forces are only those within the cell. An atom moves by 1.5 Å or more, so that distance is too long if a like site lies nearer. By the forces that set off that motion, the phonons' mean energy is 24 meV, and so the Huang–Rhys factor is 102. That makes the band 0.56 eV wide at half its height in the cold, and 0.86 eV at 300 K. The two states' parabolas cross 0.01 eV up, which is the classical barrier to capture without light. Any error in HSE06's gap passes into these energies.", "At a charge of +2 and −1 at least one starting structure didn't settle, or rearranged the whole cell, and is left out."], "on_the_method": {"known_error": "This sort of defect wasn't checked systematically, but donors' levels deeper than 0.1 eV were 0.4 eV from measured ones on average, and anion vacancies' 0.6 eV; formation energies were 0.5 eV off for Schottky and Frenkel pairs, nearly all in halides, and a like calculation of neutral oxygen vacancies was 0.8 eV off."}}, "run_times": {"this_property": ["Our DFT code, r²SCAN single point, 2 runs (70 atoms): 16 s (16 k-points) and 32 s (60 k-points) on 16 vCPUs (AMD EPYC).", "Our DFT code, r²SCAN single point with band energies, 3 runs (70 atoms, 16 k-points): from 22 s (bands at 17 k-points) to 91 s (bands at 68 k-points) on 16 vCPUs (AMD EPYC), summing to 2.5 min.", "Our DFT code, HSE06 single point with band energies (70 atoms, 8 k-points, bands at 2 k-points): 3.0 min on 32 vCPUs (Intel Xeon).", "Our DFT code, r²SCAN single point with band energies (70 atoms, 36 k-points, bands at 4 k-points): 28 s on 16 vCPUs (Intel Xeon).", "Our DFT code, r²SCAN DFPT Γ-point phonons, permittivity and Born charges with their ground state (70 atoms, 16 k-points, further k-points of its own for the field's response): 6.4 min on 16 vCPUs (Intel Xeon).", "pydefect, finite-size charge corrections, 20 runs: 1 to 5 s each on 4 vCPUs, summing to 47 s.", "Its runs, timed or not, include those on the perfect crystal, and any on an element, but not those behind its hull of competing phases."]}}